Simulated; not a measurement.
{"formula": "AgVO2(IO3)2", "space_group": "Pccn", "property": "an insulator's quasiparticle gap, with spin–orbit coupling", "method": {"name": "G₀W₀ with spin–orbit coupling, starting from the crystal as relaxed in r²SCAN", "program": "dft", "run_in": "G₀W₀ with spin–orbit coupling", "as_run": ["G₀W₀ from r²SCAN, by the DFT code, on the structure that r²SCAN relaxed in the DFT code, with the screening's full dependence on frequency and without phonons. Each band edge is then moved as spin–orbit coupling moves it in r²SCAN."], "by_quantity": ["band gap, least direct gap: G₀W₀ from r²SCAN, plus r²SCAN's shift by spin–orbit coupling"], "in_general": "One step of many-body perturbation theory corrects the band edges, usually r²SCAN's. With elements beyond Ni, each then moves as spin–orbit coupling moves it in r²SCAN. Excitons and phonons are left out. On 23 heavy-atom crystals it missed measured gaps by 0.2 eV on average and 0.9 at worst, mostly too wide. Beyond those, CsF's was 0.8 too narrow. Those tests extrapolated the basis, where this calculation takes the DFT code's correction for it, and their errors needn't hold where compact d or f levels form a band edge. The DFT code calculates the quasiparticle levels, and r²SCAN's with and without the coupling. Our own scripts extrapolate the first in k-points, apply the DFT code's correction for the incomplete basis, interpolate them onto the crystal's denser bands, and add the coupling's effect.", "caveats": ["No parameter was fitted to measurement, but r²SCAN is G₀W₀'s usual start here because it came nearest to measured gaps in tests, which may have included this crystal."]}, "notes": ["G₀W₀ from r²SCAN, by the DFT code, on the structure that r²SCAN relaxed in the DFT code, with the screening's full dependence on frequency and without phonons. Each band edge is then moved as spin–orbit coupling moves it in r²SCAN."], "caution": "Some of these results are doubtful; see the notes after them.", "structure": {"cell": {"a": 10.695, "b": 17.814, "c": 14.133}, "sites": [["Ag", "8e", 0.2381, 0.1403, 0.2413], ["Ag", "8e", 0.248, 0.1347, 0.0129], ["V", "8e", 0.2312, 0.6072, 0.2371], ["V", "8e", 0.2356, 0.612, 0.9928], ["I", "8e", -0.0022, 0.5121, 0.3775], ["I", "8e", 0.0093, 0.2155, 0.6234], ["I", "8e", 0.0185, 0.7064, 0.6239], ["I", "8e", 0.0432, 0.0179, 0.375], ["O", "8e", 0.069, 0.1197, 0.6214], ["O", "8e", 0.0813, 0.1013, 0.1203], ["O", "8e", 0.1004, 0.1347, 0.8806], ["O", "8e", 0.1092, 0.1109, 0.3804], ["O", "8e", 0.1057, 0.2442, 0.7253], ["O", "8e", 0.1088, 0.6635, 0.7229], ["O", "8e", 0.1068, 0.2499, 0.0267], ["O", "8e", 0.1065, 0.5316, 0.276], ["O", "8e", 0.1142, 0.5242, 0.4723], ["O", "8e", 0.1218, 0.6724, 0.528], ["O", "8e", 0.1233, 0.6685, 0.0211], ["O", "8e", 0.1324, 0.5203, 0.9779], ["O", "8e", 0.1384, 0.5135, 0.776], ["O", "8e", 0.1386, 0.6764, 0.2225], ["O", "8e", 0.2431, 0.6266, 0.8747], ["O", "8e", 0.2469, 0.5698, 0.1261]], "relaxed_in": "r²SCAN", "starting_structure": "a measured one from the Crystallography Open Database"}, "values": {"band_gap_by_G₀W₀_plus_r²SCAN's_shift_by_spin–orbit_coupling_in_eV": 3.22, "least_direct_gap_by_G₀W₀_plus_r²SCAN's_shift_by_spin–orbit_coupling_in_eV": 3.22, "excess_of_the_least_direct_gap_over_the_band_gap_by_G₀W₀_plus_r²SCAN's_shift_by_spin–orbit_coupling_in_eV": 0}, "notes_on_the_results": {"notes": ["Band gap in G₀W₀, with spin–orbit coupling: 3.22 eV, direct, at Γ. Other k-points, in another valley or along a flat band, lie so near an edge in energy that whether the gap is direct is too close to tell. Taken at face value, the valence band is about as high at the zone-boundary point k = (0.5, 0, 0) as at Γ, and the conduction band is 0.03 eV higher at the zone-boundary point k = (0.5, 0, 0) than at Γ. Here k is in the reciprocal axes of the conventional cell. Without the coupling the band gap is 3.27 eV. The steps and the error that follow are of that gap.", "In r²SCAN, G₀W₀'s two edge states lie 1.48 eV apart. With bare exact exchange in place of r²SCAN's exchange and correlation they would lie 14.0 eV apart, so screening takes back 10.7 eV. The quasiparticles' weights Z are 0.73 at the top and 0.71 at the bottom.", "Convergence: 2 k-points, with the screening and the empty bands cut off at 100 eV, give an unconverged 3.36 eV between the final edge states. Extrapolating the mesh, from 1 and 2 points, changes that by −0.02 eV. The DFT code's own correction for the incomplete basis, taken from two further runs on that finer mesh, one without it and one with it and with the program's own choice of bands and screening cutoff, changes those states' separation by −0.07 eV. An edge lies between the mesh's points, where the correction is interpolated. The numerical error is about ±0.25 eV, mostly from the basis. That error's share from the basis isn't measured for this crystal, but is taken as 40% of the correction, and at least 0.25 eV.", "G₀W₀ more than doubles r²SCAN's gap, so it depends more than usual on that start. In our tests on 14 such crystals (with an extrapolated basis), a start from HSE06 gave 0.1 to 1.3 eV more, with a median of 0.45. The compact d levels of Ag and V converge very slowly with the basis in GW, so where they form a band edge, the gap rests on the DFT code's correction for that basis, and may be off by a few tenths of an eV. But its accuracy isn't established for V, where the error may be larger."], "on_the_method": {"caveats": ["The compact d levels of Ag and V converge very slowly with the basis in GW, so where they form a band edge, the gap rests on the DFT code's correction for that basis, and may be off by a few tenths of an eV. But its accuracy isn't established for V, where the error may be larger.", "An edge lies between the mesh's points, where the correction is interpolated. The numerical error is about ±0.25 eV, mostly from the basis. That error's share from the basis isn't measured for this crystal, but is taken as 40% of the correction, and at least 0.25 eV.", "G₀W₀ more than doubles r²SCAN's gap, so it depends more than usual on that start. In our tests on 14 such crystals (with an extrapolated basis), a start from HSE06 gave 0.1 to 1.3 eV more, with a median of 0.45."], "uncertainty_of_the_calculation": {"band gap": "0.25 eV"}}}, "run_times": {"this_calculation": ["G₀W₀@r²SCAN quasiparticle energies with their ground state, 2 runs (192 atoms, 7,026 bands, 100 eV screening cutoff): 6.2 min (1 k-point) and 14 min (2 k-points) on 60 vCPUs (AMD EPYC).", "G₀W₀@r²SCAN quasiparticle energies without the basis correction, with their ground state (192 atoms, 2 k-points, 7,026 bands, 100 eV screening cutoff): 6.5 min on 60 vCPUs (Intel Xeon).", "G₀W₀@r²SCAN quasiparticle energies with the basis correction, with their ground state (192 atoms, 2 k-points, 4,379 bands, 101 eV screening cutoff): 5.0 min on 60 vCPUs (Intel Xeon).", "r²SCAN+SOC single point with band energies (192 atoms, 4 k-points, with a search for the band edges over many further k-points): 24 min on 16 vCPUs (Intel Xeon).", "r²SCAN single point with band energies (192 atoms, 4 k-points, bands at 1 k-point): 54 s on 16 vCPUs (AMD EPYC).", "Together these used 38 vCPU-hours."]}}